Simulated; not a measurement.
{"material": "amorphous SiO₂/largely crystalline HfO₂ with an oxide layer of 75% Rb and 25% Mg", "family": "dipole layers between amorphous silica and largely crystalline hafnia", "design": {"dopant": "Rb", "codopant": "Mg", "share": 25}, "added_cations_1e14_per_cm2": {"Mg": 1.81, "Rb": 5.44}, "method": "Learned potentials made this structure. NEP89 quenched the two films, and PET-MAD relaxed them, and then, with every mass set to 25 u, melted the middle of the stack at 5000 K, held it at 3200 K for 4.5 ps, cooled it to 1400 K in 9 ps and then to 100 K, and relaxed it. r²SCAN at 500 eV (PAW, Γ point, dipole correction) then relaxed it for up to 12 steps, towards 0.12 eV/Å. Atoms tagged 0 stayed where the potentials put them, and those tagged 2 moved as one body. The undoped stacks' and crystalline oxides' values were calculated beforehand in the DFT code, with the same PAW files. A threshold shift is the vacuum step of a blank, which is the same stack with a layer of HfO₂, less this stack's.", "check_against_measurements": "This method missed its check: for six elements, differences between mean shifts were 0.32 V off, where 0.25 was allowed and predicting no change gives 0.44. That supports a large change's direction, and not its size. The other quantities are unchecked. No measured shift was compared for Rb.", "limits": "There is no silicon channel, gate metal or fixed charge, and the layer was put at the interface by hand. The potentials have no explicit long-range electrostatics. PET-MAD's energies favour large dipoles more than r²SCAN's do, so it probably exaggerates differences between layers. The slab's free faces can set its gap. The melt's height is fixed by an assumed volume for each oxide, which the added thickness mostly repeats.", "note": "This is one small glass. Its step scatters from glass to glass by 0.6 to 1.2 V, depending on the layer, so only the mean of many is a prediction. A state's shares are as the DFT code divides it among the atoms, and another division would give other shares.", "zero_of_the_shifts": "The blank only adds HfO₂ to HfO₂, which should shift nothing, yet its vacuum step lies 0.26 ± 0.05 V from that of the stack with no layer, for an unknown cause. So the zero of these shifts is unsure by about that much, and those from the blank were mostly more negative than the measured ones.", "threshold_shift_of_all_cells_V": {"mean": -1.719, "standard_error": 0.12, "cells": 122, "mean_from_the_stack_with_no_layer": -1.463}, "r2SCAN": {"vacuum_step_hafnia_less_silica_eV": 2.174, "slab_gap_eV": 2.124, "highest_filled_state_shares": {"O": 0.92, "Si": 0.0, "Hf": 0.05, "Rb": 0.03, "Mg": 0.0}, "lowest_empty_state_shares": {"O": 0.69, "Si": 0.27, "Hf": 0.0, "Rb": 0.01, "Mg": 0.03}, "threshold_shift_V": -3.181, "largest_force_left_eV_per_angstrom": 0.085, "dopants": {"Mg": {"effective_coordination_number": 3.39, "oxygen_bond_angstrom": 1.947, "share_of_its_oxygens_on_Si": 1.0, "share_of_its_oxygens_on_Hf": 0.0}, "Rb": {"effective_coordination_number": 4.1, "oxygen_bond_angstrom": 2.837, "share_of_its_oxygens_on_Si": 0.38, "share_of_its_oxygens_on_Hf": 0.62}}, "Si_O_Si_bridges": 45, "oxygens_on_one_Si": 6, "O_O_bonds": 0}, "structure_from_the_learned_potentials": {"cell_angstrom": [10.5, 10.5, 29.0], "elements": "O Si O Si O O O O O O Si O Si O O O O Si O Si O O O Si O O Si O O O O Si Si Si O O Si O Si O O O O O O O Si Si Si O Si O Si Si O Si O O O O Si O Si Si O O O O O O Si O O Hf O O Hf Hf Hf Hf O Hf O O Hf O Hf Hf Hf Hf O Hf O O O Hf O O Hf Hf O O O O O O O O O O O Hf Hf O O O O O Hf O Hf Hf O Hf Hf O O O Hf O O O O O O O Hf O O O O O O O O Rb Mg O O Rb Mg Rb O Rb Rb O Rb", "tags": "0111001110100100101001000110011000001110001100011101000001111011111110112112122221121222211112211221122221221212112122212112111222211211111212111111111111111", "positions_angstrom": [[3.092, 1.121, 7.589], [10.014, 8.836, 11.491], [5.481, 5.745, 9.597], [5.932, 8.885, 10.915], [2.183, 6.984, 5.798], [3.866, 6.94, 7.838], [1.852, 2.373, 9.449], [10.077, 8.294, 9.93], [3.105, 0.213, 11.972], [9.058, 6.115, 8.507], [3.563, 10.336, 10.446], [5.565, 9.463, 7.43], [1.804, 0.98, 8.554], [0.037, 5.814, 10.512], [3.583, 2.873, 5.775], [0.832, 9.074, 6.436], [9.969, 3.083, 10.228], [8.568, 6.41, 6.996], [2.127, 10.255, 9.553], [7.041, 9.083, 7.992], [3.903, 4.361, 8.072], [9.652, 7.49, 12.381], [1.005, 6.893, 8.109], [4.42, 4.039, 6.558], [9.868, 6.897, 6.107], [5.994, 7.615, 11.931], [7.786, 0.65, 11.593], [9.535, 0.22, 5.428], [8.294, 2.97, 8.057], [0.817, 1.535, 11.833], [4.515, 0.893, 9.793], [8.001, 0.454, 5.961], [0.483, 0.132, 6.163], [3.167, 1.306, 5.984], [6.786, 10.088, 5.223], [8.024, 4.979, 6.374], [2.587, 5.391, 11.648], [6.436, 5.1, 12.141], [5.998, 4.564, 10.626], [7.524, 7.674, 7.238], [7.779, 2.079, 5.782], [0.487, 0.898, 7.61], [6.906, 8.793, 9.585], [4.82, 3.548, 10.719], [7.997, 10.326, 7.49], [5.934, 3.531, 6.764], [3.774, 6.914, 6.194], [8.47, 2.768, 9.633], [0.961, 2.755, 10.813], [4.355, 8.911, 10.506], [7.532, 3.424, 6.706], [3.952, 5.758, 12.444], [3.947, 5.738, 8.945], [5.308, 9.598, 5.834], [4.627, 8.132, 5.482], [0.841, 7.464, 6.585], [4.285, 0.281, 5.416], [7.974, 1.309, 10.087], [6.421, 10.24, 11.702], [0.911, 9.384, 12.055], [1.603, 0.269, 12.621], [4.343, 5.45, 5.73], [10.322, 6.816, 9.265], [5.496, 6.328, 12.823], [7.514, 3.913, 10.353], [1.455, 6.164, 12.552], [1.892, 3.886, 11.541], [2.822, 5.814, 10.082], [1.574, 0.474, 14.173], [1.712, 0.873, 5.351], [10.356, 6.034, 12.131], [7.941, 1.857, 12.639], [3.758, 3.13, 21.77], [6.525, 8.359, 18.574], [7.827, 3.223, 18.134], [8.958, 8.377, 23.725], [1.277, 8.412, 18.553], [10.255, 3.125, 23.353], [2.344, 8.378, 22.252], [5.007, 3.126, 23.355], [6.479, 10.126, 21.963], [6.52, 1.428, 18.11], [7.833, 10.052, 18.075], [9.008, 6.625, 21.767], [9.164, 10.169, 19.617], [8.958, 1.379, 23.725], [10.255, 6.625, 23.353], [10.256, 10.125, 23.354], [7.592, 1.376, 22.249], [1.374, 4.867, 18.074], [2.577, 8.394, 20.124], [3.969, 3.161, 19.621], [5.336, 3.37, 18.078], [9.007, 10.125, 21.768], [3.709, 8.379, 23.728], [6.561, 4.909, 18.638], [2.607, 6.769, 18.109], [3.709, 4.882, 23.729], [2.343, 4.879, 22.253], [3.935, 6.608, 19.638], [5.385, 6.604, 18.1], [0.9, 4.876, 23.775], [3.709, 1.379, 23.728], [8.959, 4.878, 23.726], [1.23, 6.628, 21.964], [7.881, 4.899, 20.152], [9.009, 3.126, 21.767], [6.152, 8.375, 23.773], [10.392, 1.365, 19.963], [6.48, 3.125, 21.964], [2.624, 3.012, 18.112], [5.006, 10.125, 23.354], [1.312, 1.358, 18.551], [7.835, 8.389, 20.116], [6.151, 1.376, 23.776], [6.283, 1.455, 16.235], [1.23, 3.126, 21.966], [1.23, 10.128, 21.965], [7.593, 4.876, 22.25], [7.875, 1.361, 20.042], [2.342, 1.377, 22.253], [9.291, 6.616, 19.58], [10.348, 8.396, 19.954], [7.592, 8.376, 22.25], [4.002, 10.121, 19.592], [5.139, 4.916, 20.049], [5.06, 1.378, 19.63], [3.758, 10.127, 21.769], [5.006, 6.625, 23.353], [6.479, 6.626, 21.963], [3.759, 6.629, 21.769], [10.334, 4.864, 19.598], [0.109, 10.148, 18.054], [0.901, 8.376, 23.777], [7.854, 6.622, 18.125], [2.594, 1.354, 20.136], [9.245, 3.097, 19.566], [0.11, 2.922, 17.939], [1.604, 4.896, 16.187], [0.901, 1.375, 23.777], [0.103, 6.816, 17.951], [6.151, 4.875, 23.775], [5.102, 8.352, 19.992], [2.594, 10.125, 18.099], [9.549, 4.879, 12.875], [8.782, 0.518, 15.502], [3.97, 2.596, 9.376], [2.612, 4.889, 19.996], [5.663, 6.437, 14.37], [0.644, 3.085, 14.606], [8.052, 3.776, 12.376], [4.436, 3.726, 15.642], [8.935, 9.99, 11.738], [8.588, 6.497, 15.454], [2.871, 6.989, 15.226], [5.323, 9.908, 18.006], [4.204, 10.439, 15.44]]}, "structure_after_r2SCAN": {"cell_angstrom": [10.5, 10.5, 29.0], "elements": "O Si O Si O O O O O O Si O Si O O O O Si O Si O O O Si O O Si O O O O Si Si Si O O Si O Si O O O O O O O Si Si Si O Si O Si Si O Si O O O O Si O Si Si O O O O O O Si O O Hf O O Hf Hf Hf Hf O Hf O O Hf O Hf Hf Hf Hf O Hf O O O Hf O O Hf Hf O O O O O O O O O O O Hf Hf O O O O O Hf O Hf Hf O Hf Hf O O O Hf O O O O O O O Hf O O O O O O O O Rb Mg O O Rb Mg Rb O Rb Rb O Rb", "tags": "0111001110100100101001000110011000001110001100011101000001111011111110112112122221121222211112211221122221221212112122212112111222211211111212111111111111111", "positions_angstrom": [[3.092, 1.121, 7.589], [9.978, 8.824, 11.474], [5.483, 5.744, 9.576], [5.913, 8.908, 10.896], [2.183, 6.984, 5.798], [3.866, 6.94, 7.838], [1.84, 2.389, 9.412], [10.048, 8.301, 9.902], [3.04, 0.227, 11.963], [9.058, 6.115, 8.507], [3.527, 10.348, 10.452], [5.565, 9.463, 7.43], [1.804, 0.98, 8.554], [0.046, 5.817, 10.491], [3.583, 2.873, 5.775], [0.832, 9.074, 6.436], [9.972, 3.136, 10.156], [8.568, 6.41, 6.996], [2.11, 10.243, 9.531], [7.041, 9.083, 7.992], [3.903, 4.361, 8.072], [9.639, 7.474, 12.347], [1.005, 6.893, 8.109], [4.42, 4.039, 6.558], [9.868, 6.897, 6.107], [5.994, 7.628, 11.879], [7.771, 0.654, 11.554], [9.535, 0.22, 5.428], [8.294, 2.97, 8.057], [0.754, 1.522, 11.706], [4.461, 0.923, 9.799], [8.001, 0.454, 5.961], [0.483, 0.132, 6.163], [3.167, 1.306, 5.984], [6.786, 10.088, 5.223], [8.024, 4.979, 6.374], [2.583, 5.4, 11.626], [6.436, 5.133, 12.127], [6.0, 4.58, 10.63], [7.524, 7.674, 7.238], [7.779, 2.079, 5.782], [0.487, 0.898, 7.61], [6.896, 8.799, 9.572], [4.815, 3.573, 10.739], [7.997, 10.326, 7.49], [5.934, 3.531, 6.764], [3.774, 6.914, 6.194], [8.465, 2.786, 9.643], [0.938, 2.789, 10.772], [4.336, 8.934, 10.487], [7.532, 3.424, 6.706], [3.963, 5.775, 12.376], [3.947, 5.738, 8.945], [5.308, 9.598, 5.834], [4.627, 8.132, 5.482], [0.841, 7.464, 6.585], [4.285, 0.281, 5.416], [7.993, 1.305, 10.048], [6.386, 10.273, 11.655], [0.87, 9.397, 12.016], [1.512, 0.308, 12.576], [4.343, 5.45, 5.73], [10.319, 6.82, 9.266], [5.492, 6.363, 12.8], [7.494, 3.909, 10.35], [1.454, 6.174, 12.502], [1.913, 3.88, 11.498], [2.806, 5.814, 10.05], [1.431, 0.582, 14.104], [1.712, 0.873, 5.351], [10.355, 6.022, 12.116], [7.908, 1.868, 12.577], [3.467, 3.855, 21.324], [6.23, 9.063, 18.152], [7.551, 3.972, 17.662], [8.667, 9.101, 23.279], [0.979, 9.141, 18.127], [9.964, 3.85, 22.907], [2.053, 9.102, 21.806], [4.716, 3.85, 22.909], [6.188, 10.85, 21.517], [6.268, 2.15, 17.701], [7.536, 10.752, 17.674], [8.716, 7.349, 21.321], [8.881, 10.886, 19.196], [8.667, 2.103, 23.279], [9.964, 7.35, 22.907], [9.965, 10.849, 22.908], [7.301, 2.1, 21.803], [1.058, 5.582, 17.711], [2.298, 9.113, 19.667], [3.68, 3.87, 19.168], [5.053, 4.056, 17.616], [8.716, 10.849, 21.322], [3.418, 9.103, 23.282], [6.256, 5.637, 18.165], [2.287, 7.46, 17.686], [3.418, 5.607, 23.283], [2.052, 5.603, 21.807], [3.643, 7.329, 19.205], [5.056, 7.344, 17.646], [0.608, 5.6, 23.329], [3.418, 2.104, 23.282], [8.668, 5.602, 23.28], [0.939, 7.352, 21.518], [7.578, 5.62, 19.688], [8.718, 3.851, 21.321], [5.861, 9.1, 23.327], [10.099, 2.08, 19.552], [6.189, 3.85, 21.518], [2.325, 3.717, 17.635], [4.715, 10.85, 22.908], [1.017, 2.064, 18.159], [7.561, 9.095, 19.672], [5.86, 2.1, 23.33], [6.13, 2.097, 15.788], [0.939, 3.851, 21.52], [0.939, 10.852, 21.519], [7.302, 5.6, 21.804], [7.578, 2.103, 19.555], [2.051, 2.102, 21.807], [8.973, 7.361, 19.162], [10.071, 9.138, 19.529], [7.301, 9.101, 21.804], [3.718, 10.838, 19.165], [4.841, 5.63, 19.571], [4.781, 2.094, 19.183], [3.467, 10.852, 21.323], [4.715, 7.35, 22.907], [6.188, 7.35, 21.516], [3.468, 7.353, 21.323], [10.032, 5.596, 19.15], [-0.199, 10.878, 17.608], [0.61, 9.101, 23.331], [7.549, 7.345, 17.689], [2.324, 2.092, 19.691], [8.936, 3.822, 19.135], [-0.195, 3.625, 17.531], [1.074, 5.624, 15.784], [0.61, 2.1, 23.331], [-0.214, 7.56, 17.542], [5.86, 5.599, 23.329], [4.822, 9.068, 19.564], [2.299, 10.855, 17.678], [9.551, 4.838, 12.796], [8.57, 0.65, 15.246], [3.912, 2.637, 9.441], [2.32, 5.59, 19.544], [5.63, 6.492, 14.334], [0.548, 3.282, 14.782], [7.974, 3.794, 12.489], [4.234, 4.019, 15.177], [8.884, 9.966, 11.708], [8.86, 6.563, 15.392], [2.88, 7.438, 15.062], [5.037, 10.621, 17.578], [4.1, 10.898, 15.118]]}, "run_times": ["melt and quench of 2 cells with the learned potential PET-MAD, 64 runs (157 atoms): 2,213 to 6,063 s each on 4 vCPUs (AMD EPYC, Intel Xeon).", "r²SCAN relaxation, 122 runs (157 atoms): 121 to 1,077 s each on 16 vCPUs (AMD EPYC, Intel Xeon).", "HSE06 single point, 4 runs (157 atoms): 434 to 821 s each on 16 vCPUs (AMD EPYC, Intel Xeon)."]}